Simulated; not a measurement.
{"material": "amorphous Ga₀.₈Sc₀.₂O₁.₀₉N₀.₂₇ on GaN", "family": "amorphous insulators on GaN and silicon carbide", "design": {"channel": "GaN", "host": "Ga", "guest": "Sc", "share": 0.2, "nitrogen": 0.2}, "what": "one periodic stack of amorphous Ga₀.₈Sc₀.₂O₁.₀₉N₀.₂₇ and GaN(0001), with two interfaces", "formula": "Ga164Sc11H18N137O66", "method": "Quenched from the melt with the learned potential PET-MAD, and partly relaxed in r²SCAN with the channel's inner planes held. The barriers use this stack's line-up, HSE06 edges for the channel, and dielectric-dependent PBE0 edges for the vibrating glass. The channel is two mirrored halves, whose backs are capped with hydrogen and face each other across a gap.", "check_against_measurements": {"summary": "Barriers for holes were compared with 18 photoemission values from three groups, mostly of simple oxides on GaN. A change of insulator within one group's values was 0.63 eV off, against 1.03 eV for predicting no change, but among the metal oxides alone it was hardly better than predicting no change. Barriers for electrons failed the same check (1.6 eV off, no better than no change), and oxynitrides, the interface's own dipole and the other properties are unchecked.", "properties": {"barrier for holes": {"bar": "missed, with an error in a change of 0.63 eV, where 0.5 was allowed and predicting no change gives 1.03", "least_change_taken_as_resolved": "0.65 eV"}}, "failed": {"barrier for electrons": "an error in a change of 1.63 eV, against a bar of 0.50 and 1.60 for predicting no change"}}, "known_limit": "Against 12 measured cases on GaN and SiC, ten of this method's conduction edges were within about 0.8 eV, as often high as low. MgO's was about 3 eV too low, and that of an oxide of Al and Ti 1.5 eV too high. So a change in the barrier for electrons between insulators was no better than predicting none.", "caveats": ["By our own rule, a cell is partly crystallised if its cations' strongest Bragg peak is over half a perfect crystal's. Glassy ones have 0.15 to 0.4 of it, and some lie between.", "The hybrid's gaps of these glasses can miss those of real films by about 2 eV either way. Silica's is 9.9 eV against a measured 8.9 (Afanas'ev and Stesmans, 2000), and MgO's barriers on GaN are 2.3 eV for holes and 0.1 for electrons, against a measured 1.2 and 2.8 (Supardan and colleagues, 2019)."], "against_photoemission": "This very pair wasn't compared. In the check's Ga₂O₃ on GaN, the insulator's conduction edge over the channel's valence edge is 0.38 eV below one group's measured value, and the barrier for holes is within 0.1 eV of one group's measured value. Nitrogen moves the valence edge, and this design may miss by another amount.", "quench_ps": 13.8, "partly_crystallised": false, "strongest_bragg_peak_of_the_cations": 0.188, "barriers_ev": {"electrons": 0.541, "holes": 0.391}, "r2scan_gap_at_one_k_point_ev": 1.488, "largest_force_left_ev_angstrom": 0.045, "structure_from_learned_potential": {"lattice_angstrom": [[9.567, 5.524, 0.0], [-9.567, 5.524, 0.0], [0.0, 0.0, 46.702]], "sites_fractional": [["Ga", 0.0013, 0.5069, 0.6018], ["Ga", 0.1639, 0.8348, 0.5989], ["Ga", 0.9991, 0.0005, 0.6012], ["Ga", 0.1655, 0.3334, 0.603], ["Ga", 0.3361, 0.6696, 0.6006], ["Ga", 0.3325, 0.1727, 0.6005], ["Ga", 0.5034, 0.5032, 0.6003], ["Ga", 0.6714, 0.8368, 0.6003], ["Ga", 0.4956, 0.9996, 0.5991], ["Ga", 0.666, 0.3341, 0.5978], ["Ga", 0.8346, 0.6678, 0.5976], ["Ga", 0.8342, 0.1715, 0.6021], ["N", 0.1702, 0.6707, 0.5867], ["N", 0.3309, 0.004, 0.5867], ["N", 0.1644, 0.1686, 0.5875], ["N", 0.3334, 0.4989, 0.588], ["N", 0.5027, 0.8361, 0.5872], ["N", 0.4991, 0.3362, 0.5864], ["N", 0.6668, 0.6679, 0.5861], ["N", 0.8347, 0.0057, 0.5875], ["N", 0.6655, 0.1657, 0.5868], ["N", 0.8343, 0.4993, 0.5858], ["N", 0.9987, 0.8362, 0.5859], ["N", 0.0015, 0.3381, 0.5886], ["Ga", 0.1671, 0.6668, 0.5451], ["Ga", 0.3329, 0.0008, 0.5449], ["Ga", 0.166, 0.1671, 0.5456], ["Ga", 0.3328, 0.4991, 0.5457], ["Ga", 0.5003, 0.8333, 0.5451], ["Ga", 0.4994, 0.3337, 0.5447], ["Ga", 0.6662, 0.6666, 0.5446], ["Ga", 0.8337, 0.0011, 0.5455], ["Ga", 0.6672, 0.1662, 0.5449], ["Ga", 0.8343, 0.4998, 0.5444], ["Ga", 0.0001, 0.8344, 0.5445], ["Ga", 0.0005, 0.334, 0.5461], ["N", 0.0, 0.5, 0.5315], ["N", 0.1667, 0.8333, 0.5315], ["N", 0.0, 0.0, 0.5315], ["N", 0.1667, 0.3333, 0.5315], ["N", 0.3333, 0.6667, 0.5315], ["N", 0.3333, 0.1667, 0.5315], ["N", 0.5, 0.5, 0.5315], ["N", 0.6667, 0.8333, 0.5315], ["N", 0.5, 0.0, 0.5315], ["N", 0.6667, 0.3333, 0.5315], ["N", 0.8333, 0.6667, 0.5315], ["N", 0.8333, 0.1667, 0.5315], ["Ga", 0.0, 0.5, 0.4896], ["Ga", 0.1667, 0.8333, 0.4896], ["Ga", 0.0, 0.0, 0.4896], ["Ga", 0.1667, 0.3333, 0.4896], ["Ga", 0.3333, 0.6667, 0.4896], ["Ga", 0.3333, 0.1667, 0.4896], ["Ga", 0.5, 0.5, 0.4896], ["Ga", 0.6667, 0.8333, 0.4896], ["Ga", 0.5, 0.0, 0.4896], ["Ga", 0.6667, 0.3333, 0.4896], ["Ga", 0.8333, 0.6667, 0.4896], ["Ga", 0.8333, 0.1667, 0.4896], ["N", 0.1667, 0.6667, 0.4759], ["N", 0.3333, 1.0, 0.4759], ["N", 0.1667, 0.1667, 0.4759], ["N", 0.3333, 0.5, 0.4759], ["N", 0.5, 0.8333, 0.4759], ["N", 0.5, 0.3333, 0.4759], ["N", 0.6667, 0.6667, 0.4759], ["N", 0.8333, 1.0, 0.4759], ["N", 0.6667, 0.1667, 0.4759], ["N", 0.8333, 0.5, 0.4759], ["N", 0.0, 0.8333, 0.4759], ["N", 1.0, 0.3333, 0.4759], ["Ga", 0.1667, 0.6667, 0.4339], ["Ga", 0.3333, 1.0, 0.4339], ["Ga", 0.1667, 0.1667, 0.4339], ["Ga", 0.3333, 0.5, 0.4339], ["Ga", 0.5, 0.8333, 0.4339], ["Ga", 0.5, 0.3333, 0.4339], ["Ga", 0.6667, 0.6667, 0.4339], ["Ga", 0.8333, 1.0, 0.4339], ["Ga", 0.6667, 0.1667, 0.4339], ["Ga", 0.8333, 0.5, 0.4339], ["Ga", 0.0, 0.8333, 0.4339], ["Ga", 1.0, 0.3333, 0.4339], ["N", 0.0, 0.5, 0.4202], ["N", 0.1667, 0.8333, 0.4202], ["N", 0.0, 0.0, 0.4202], ["N", 0.1667, 0.3333, 0.4202], ["N", 0.3333, 0.6667, 0.4202], ["N", 0.3333, 0.1667, 0.4202], ["N", 0.5, 0.5, 0.4202], ["N", 0.6667, 0.8333, 0.4202], ["N", 0.5, 0.0, 0.4202], ["N", 0.6667, 0.3333, 0.4202], ["N", 0.8333, 0.6667, 0.4202], ["N", 0.8333, 0.1667, 0.4202], ["Ga", 0.0, 0.5, 0.3783], ["Ga", 0.1667, 0.8333, 0.3783], ["Ga", 0.0, 0.0, 0.3783], ["Ga", 0.1667, 0.3333, 0.3783], ["Ga", 0.3333, 0.6667, 0.3783], ["Ga", 0.3333, 0.1667, 0.3783], ["Ga", 0.5, 0.5, 0.3783], ["Ga", 0.6667, 0.8333, 0.3783], ["Ga", 0.5, 0.0, 0.3783], ["Ga", 0.6667, 0.3333, 0.3783], ["Ga", 0.8333, 0.6667, 0.3783], ["Ga", 0.8333, 0.1667, 0.3783], ["N", 0.1667, 0.6667, 0.3646], ["N", 0.3333, 1.0, 0.3646], ["N", 0.1667, 0.1667, 0.3646], ["N", 0.3333, 0.5, 0.3646], ["N", 0.5, 0.8333, 0.3646], ["N", 0.5, 0.3333, 0.3646], ["N", 0.6667, 0.6667, 0.3646], ["N", 0.8333, 1.0, 0.3646], ["N", 0.6667, 0.1667, 0.3646], ["N", 0.8333, 0.5, 0.3646], ["N", 0.0, 0.8333, 0.3646], ["N", 1.0, 0.3333, 0.3646], ["H", 0.3333, 1.0, 0.3428], ["H", 0.1667, 0.1667, 0.3428], ["H", 0.3333, 0.5, 0.3428], ["H", 0.5, 0.8333, 0.3428], ["H", 0.6667, 0.6667, 0.3428], ["H", 0.6667, 0.1667, 0.3428], ["H", 0.8333, 0.5, 0.3428], ["H", 0.0, 0.8333, 0.3428], ["H", 1.0, 0.3333, 0.3428], ["Ga", 0.0034, 0.5004, 0.0027], ["Ga", 0.1723, 0.835, 0.0023], ["Ga", 0.0044, 0.9993, 0.9989], ["Ga", 0.1632, 0.3278, 0.9993], ["Ga", 0.3372, 0.6657, 0.0009], ["Ga", 0.3378, 0.1681, 0.0008], ["Ga", 0.499, 0.4965, 0.9983], ["Ga", 0.6761, 0.8321, 0.997], ["Ga", 0.5028, 0.0009, 0.9993], ["Ga", 0.6712, 0.3346, 0.9997], ["Ga", 0.8349, 0.6621, 0.9992], ["Ga", 0.8354, 0.1634, 0.0023], ["N", 0.1733, 0.6683, 0.0149], ["N", 0.3384, 0.0006, 0.0148], ["N", 0.1661, 0.1644, 0.0141], ["N", 0.3318, 0.4957, 0.0128], ["N", 0.5081, 0.8339, 0.0116], ["N", 0.5049, 0.3361, 0.0142], ["N", 0.6676, 0.664, 0.0125], ["N", 0.8358, 0.9949, 0.0136], ["N", 0.6686, 0.1657, 0.0139], ["N", 0.8373, 0.5013, 0.0148], ["N", 0.0012, 0.8313, 0.0126], ["N", 0.0018, 0.3318, 0.0143], ["Ga", 0.1679, 0.6671, 0.0563], ["Ga", 0.3347, 0.0008, 0.056], ["Ga", 0.1664, 0.1662, 0.0555], ["Ga", 0.3333, 0.4988, 0.0552], ["Ga", 0.5021, 0.8342, 0.0548], ["Ga", 0.5009, 0.3342, 0.0554], ["Ga", 0.6665, 0.6662, 0.0547], ["Ga", 0.8333, 0.9982, 0.0554], ["Ga", 0.6664, 0.1669, 0.0556], ["Ga", 0.8332, 0.5003, 0.056], ["Ga", 0.9996, 0.8331, 0.0552], ["Ga", 0.0008, 0.3331, 0.056], ["N", 0.0, 0.5, 0.0693], ["N", 0.1667, 0.8333, 0.0693], ["N", 0.0, 0.0, 0.0693], ["N", 0.1667, 0.3333, 0.0693], ["N", 0.3333, 0.6667, 0.0693], ["N", 0.3333, 0.1667, 0.0693], ["N", 0.5, 0.5, 0.0693], ["N", 0.6667, 0.8333, 0.0693], ["N", 0.5, 0.0, 0.0693], ["N", 0.6667, 0.3333, 0.0693], ["N", 0.8333, 0.6667, 0.0693], ["N", 0.8333, 0.1667, 0.0693], ["Ga", 0.0, 0.5, 0.1112], ["Ga", 0.1667, 0.8333, 0.1112], ["Ga", 0.0, 0.0, 0.1112], ["Ga", 0.1667, 0.3333, 0.1112], ["Ga", 0.3333, 0.6667, 0.1112], ["Ga", 0.3333, 0.1667, 0.1112], ["Ga", 0.5, 0.5, 0.1112], ["Ga", 0.6667, 0.8333, 0.1112], ["Ga", 0.5, 0.0, 0.1112], ["Ga", 0.6667, 0.3333, 0.1112], ["Ga", 0.8333, 0.6667, 0.1112], ["Ga", 0.8333, 0.1667, 0.1112], ["N", 0.1667, 0.6667, 0.1249], ["N", 0.3333, 1.0, 0.1249], ["N", 0.1667, 0.1667, 0.1249], ["N", 0.3333, 0.5, 0.1249], ["N", 0.5, 0.8333, 0.1249], ["N", 0.5, 0.3333, 0.1249], ["N", 0.6667, 0.6667, 0.1249], ["N", 0.8333, 1.0, 0.1249], ["N", 0.6667, 0.1667, 0.1249], ["N", 0.8333, 0.5, 0.1249], ["N", 0.0, 0.8333, 0.1249], ["N", 1.0, 0.3333, 0.1249], ["Ga", 0.1667, 0.6667, 0.1668], ["Ga", 0.3333, 1.0, 0.1668], ["Ga", 0.1667, 0.1667, 0.1668], ["Ga", 0.3333, 0.5, 0.1668], ["Ga", 0.5, 0.8333, 0.1668], ["Ga", 0.5, 0.3333, 0.1668], ["Ga", 0.6667, 0.6667, 0.1668], ["Ga", 0.8333, 1.0, 0.1668], ["Ga", 0.6667, 0.1667, 0.1668], ["Ga", 0.8333, 0.5, 0.1668], ["Ga", 0.0, 0.8333, 0.1668], ["Ga", 1.0, 0.3333, 0.1668], ["N", 0.0, 0.5, 0.1805], ["N", 0.1667, 0.8333, 0.1805], ["N", 0.0, 0.0, 0.1805], ["N", 0.1667, 0.3333, 0.1805], ["N", 0.3333, 0.6667, 0.1805], ["N", 0.3333, 0.1667, 0.1805], ["N", 0.5, 0.5, 0.1805], ["N", 0.6667, 0.8333, 0.1805], ["N", 0.5, 0.0, 0.1805], ["N", 0.6667, 0.3333, 0.1805], ["N", 0.8333, 0.6667, 0.1805], ["N", 0.8333, 0.1667, 0.1805], ["Ga", 0.0, 0.5, 0.2224], ["Ga", 0.1667, 0.8333, 0.2224], ["Ga", 0.0, 0.0, 0.2224], ["Ga", 0.1667, 0.3333, 0.2224], ["Ga", 0.3333, 0.6667, 0.2224], ["Ga", 0.3333, 0.1667, 0.2224], ["Ga", 0.5, 0.5, 0.2224], ["Ga", 0.6667, 0.8333, 0.2224], ["Ga", 0.5, 0.0, 0.2224], ["Ga", 0.6667, 0.3333, 0.2224], ["Ga", 0.8333, 0.6667, 0.2224], ["Ga", 0.8333, 0.1667, 0.2224], ["N", 0.1667, 0.6667, 0.2362], ["N", 0.3333, 1.0, 0.2362], ["N", 0.1667, 0.1667, 0.2362], ["N", 0.3333, 0.5, 0.2362], ["N", 0.5, 0.8333, 0.2362], ["N", 0.5, 0.3333, 0.2362], ["N", 0.6667, 0.6667, 0.2362], ["N", 0.8333, 1.0, 0.2362], ["N", 0.6667, 0.1667, 0.2362], ["N", 0.8333, 0.5, 0.2362], ["N", 0.0, 0.8333, 0.2362], ["N", 1.0, 0.3333, 0.2362], ["H", 0.3333, 1.0, 0.258], ["H", 0.1667, 0.1667, 0.258], ["H", 0.3333, 0.5, 0.258], ["H", 0.5, 0.8333, 0.258], ["H", 0.6667, 0.6667, 0.258], ["H", 0.6667, 0.1667, 0.258], ["H", 0.8333, 0.5, 0.258], ["H", 0.0, 0.8333, 0.258], ["H", 1.0, 0.3333, 0.258], ["O", 0.6222, 0.7688, 0.6902], ["Ga", 0.3414, 0.0071, 0.7713], ["O", 0.2389, 0.0953, 0.8536], ["O", 0.103, 0.7714, 0.8585], ["Sc", 0.1814, 0.3634, 0.7197], ["Sc", 0.6938, 0.1825, 0.9423], ["O", 0.8991, 0.8774, 0.7657], ["N", 0.3317, 0.1649, 0.9615], ["Ga", 0.8854, 0.7681, 0.7985], ["O", 0.0101, 0.1356, 0.7993], ["O", 0.4676, 0.2766, 0.6986], ["Ga", 0.3262, 0.1503, 0.8888], ["O", 0.01, 0.435, 0.8235], ["O", 0.5032, 0.0204, 0.9591], ["O", 0.978, 0.643, 0.7345], ["Ga", 0.3345, 0.0145, 0.9471], ["Sc", 0.4011, 0.4292, 0.8727], ["Ga", 0.6959, 0.8055, 0.7604], ["N", 0.221, 0.3977, 0.7922], ["O", 0.3659, 0.375, 0.7434], ["N", 0.4829, 0.6601, 0.7563], ["O", 0.491, 0.9842, 0.7937], ["O", 0.6733, 0.8129, 0.6392], ["N", 0.4945, 0.2868, 0.8675], ["Sc", 0.6126, 0.4599, 0.8169], ["Ga", 0.6837, 0.2944, 0.7715], ["O", 0.7813, 0.3521, 0.7367], ["Sc", 0.3095, 0.012, 0.6581], ["N", 0.4843, 0.4919, 0.9561], ["Ga", 0.3758, 0.8494, 0.821], ["Sc", 0.8937, 0.5023, 0.9321], ["Ga", 0.2404, 0.8191, 0.714], ["O", 0.8113, 0.1848, 0.6415], ["O", 0.6876, 0.8084, 0.9554], ["Sc", 0.4374, 0.1498, 0.8324], ["O", 0.8249, 0.6529, 0.9582], ["O", 0.6898, 0.6706, 0.7958], ["Ga", 0.818, 0.2759, 0.8265], ["O", 0.1489, 0.2982, 0.9588], ["O", 0.1622, 0.3273, 0.6435], ["O", 0.0928, 0.6572, 0.914], ["O", 0.7048, 0.6693, 0.7355], ["O", 0.654, 0.2905, 0.8162], ["O", 0.9253, 0.1177, 0.9054], ["O", 0.425, 0.8435, 0.7122], ["O", 0.8701, 0.3278, 0.918], ["O", 0.2211, 0.4123, 0.8631], ["N", 0.9424, 0.8853, 0.8321], ["O", 0.2519, 0.6883, 0.7992], ["Ga", 0.0071, 0.7026, 0.6595], ["Ga", 0.5465, 0.5178, 0.7517], ["N", 0.9322, 0.813, 0.9023], ["O", 0.8406, 0.6523, 0.6367], ["Ga", 0.0686, 0.1459, 0.6649], ["O", 0.2327, 0.8328, 0.7531], ["O", 0.3502, 0.6615, 0.6397], ["Ga", 0.5038, 0.6703, 0.6591], ["N", 0.7546, 0.4975, 0.6908], ["Ga", 0.8618, 0.8225, 0.9388], ["Ga", 0.6033, 0.7275, 0.8238], ["Ga", 0.3009, 0.2852, 0.7801], ["O", 0.0406, 0.2076, 0.7457], ["O", 0.6509, 0.3283, 0.6378], ["Ga", 0.4642, 0.691, 0.7156], ["Sc", 0.9658, 0.5803, 0.8414], ["Ga", 0.0978, 0.6641, 0.7712], ["Ga", 0.1703, 0.4203, 0.8286], ["O", 0.6315, 0.1467, 0.8988], ["O", 0.1976, 0.8398, 0.9625], ["O", 0.6787, 0.965, 0.7468], ["O", 0.6278, 0.431, 0.7718], ["Ga", 0.1832, 0.6763, 0.948], ["Ga", 0.5243, 0.7527, 0.8754], ["Ga", 0.1077, 0.8199, 0.8985], ["Ga", 0.0423, 0.0606, 0.7651], ["O", 0.4892, 0.6013, 0.8981], ["O", 0.0292, 0.5267, 0.9641], ["Ga", 0.665, 0.334, 0.8836], ["O", 0.985, 0.9948, 0.6406], ["O", 0.4166, 0.2836, 0.807], ["Ga", 0.6529, 0.3192, 0.707], ["Ga", 0.6378, 0.4716, 0.9451], ["N", 0.7013, 0.3553, 0.9599], ["Ga", 0.1299, 0.9289, 0.8368], ["O", 0.7936, 0.5929, 0.8459], ["O", 0.1532, 0.8515, 0.6385], ["O", 0.7114, 0.9115, 0.8034], ["N", 0.6682, 0.1586, 0.6929], ["N", 0.2357, 0.1041, 0.7595], ["Sc", 0.4998, 0.6851, 0.937], ["Ga", 0.3195, 0.3098, 0.9453], ["Ga", 0.6945, 0.5008, 0.6548], ["O", 0.8271, 0.3619, 0.8639], ["Ga", 0.6727, 0.0356, 0.7833], ["O", 0.4549, 0.7491, 0.8386], ["Sc", 0.1683, 0.5316, 0.6659], ["O", 0.9811, 0.9906, 0.9584], ["Ga", 0.2985, 0.5799, 0.7746], ["O", 0.7, 0.8078, 0.8594], ["N", 0.0181, 0.3799, 0.6957], ["N", 0.198, 0.2168, 0.6946], ["O", 0.2778, 0.9923, 0.7003], ["O", 0.2638, 0.951, 0.8097], ["O", 0.4802, 0.0176, 0.639], ["Ga", 0.8108, 0.8745, 0.6694], ["Ga", 0.9696, 0.472, 0.7249], ["Ga", 0.8426, 0.7656, 0.8666], ["O", 0.1402, 0.6918, 0.6859], ["O", 0.9194, 0.7946, 0.6848], ["O", 0.9769, 0.666, 0.7992], ["O", 0.8343, 0.149, 0.963], ["N", 0.2995, 0.9805, 0.9066], ["N", 0.8121, 0.2275, 0.7861], ["Ga", 0.6418, 0.1649, 0.6528], ["O", 0.5075, 0.5393, 0.8368], ["Ga", 0.5739, 0.0196, 0.7228], ["O", 0.5213, 0.1251, 0.7487], ["Ga", 0.0148, 0.3068, 0.7763], ["Sc", 0.3661, 0.3517, 0.6705], ["Ga", 0.2967, 0.158, 0.7196], ["Ga", 0.4619, 0.979, 0.8909], ["Ga", 0.9811, 0.1524, 0.9422], ["O", 0.4395, 0.9794, 0.852], ["O", 0.4914, 0.8398, 0.9048], ["O", 0.8913, 0.0599, 0.6843], ["Ga", 0.8562, 0.2148, 0.8867], ["Ga", 0.8398, 0.6582, 0.7142], ["O", 0.327, 0.1833, 0.6406], ["N", 0.1054, 0.5011, 0.7551], ["O", 0.7187, 0.482, 0.909], ["O", 0.2998, 0.284, 0.9064], ["Ga", 0.8617, 0.2106, 0.6853], ["O", 0.8417, 0.1409, 0.848], ["O", 0.3367, 0.6684, 0.9599], ["N", 0.3496, 0.5351, 0.6903], ["O", 0.0254, 0.5489, 0.6402], ["Ga", 0.8839, 0.0213, 0.8268], ["O", 0.5284, 0.5114, 0.6422]]}, "structure_after_r2scan": {"lattice_angstrom": [[9.567, 5.524, 0.0], [-9.567, 5.524, 0.0], [0.0, 0.0, 46.702]], "sites_fractional": [["Ga", 0.0001, 0.5061, 0.602], ["Ga", 0.1629, 0.8343, 0.5996], ["Ga", 0.9979, 0.9999, 0.6015], ["Ga", 0.1641, 0.3327, 0.6034], ["Ga", 0.3345, 0.6685, 0.6009], ["Ga", 0.3315, 0.1724, 0.6008], ["Ga", 0.5022, 0.5028, 0.6007], ["Ga", 0.6701, 0.836, 0.6007], ["Ga", 0.4945, 0.9991, 0.5994], ["Ga", 0.665, 0.3335, 0.5983], ["Ga", 0.8335, 0.6674, 0.598], ["Ga", 0.8328, 0.1705, 0.6024], ["N", 0.1691, 0.6705, 0.5869], ["N", 0.3298, 0.0035, 0.5869], ["N", 0.1633, 0.1681, 0.5876], ["N", 0.3324, 0.4982, 0.5881], ["N", 0.5014, 0.8355, 0.5874], ["N", 0.4985, 0.336, 0.5866], ["N", 0.6658, 0.6674, 0.5863], ["N", 0.8335, 0.0048, 0.5876], ["N", 0.6645, 0.1654, 0.5869], ["N", 0.8332, 0.499, 0.586], ["N", 0.998, 0.8355, 0.5861], ["N", 0.0002, 0.3372, 0.5887], ["Ga", 0.167, 0.667, 0.5453], ["Ga", 0.3327, 0.0007, 0.5451], ["Ga", 0.1659, 0.1671, 0.5458], ["Ga", 0.3327, 0.499, 0.5459], ["Ga", 0.5003, 0.8334, 0.5454], ["Ga", 0.4993, 0.3338, 0.5449], ["Ga", 0.6662, 0.6666, 0.5448], ["Ga", 0.8336, 0.001, 0.5457], ["Ga", 0.667, 0.1662, 0.5451], ["Ga", 0.8342, 0.4998, 0.5447], ["Ga", 0.0, 0.8344, 0.5447], ["Ga", 0.0004, 0.334, 0.5463], ["N", 0.0, 0.5, 0.5315], ["N", 0.1667, 0.8333, 0.5315], ["N", 0.0, 0.0, 0.5315], ["N", 0.1667, 0.3333, 0.5315], ["N", 0.3333, 0.6667, 0.5315], ["N", 0.3333, 0.1667, 0.5315], ["N", 0.5, 0.5, 0.5315], ["N", 0.6667, 0.8333, 0.5315], ["N", 0.5, 0.0, 0.5315], ["N", 0.6667, 0.3333, 0.5315], ["N", 0.8333, 0.6667, 0.5315], ["N", 0.8333, 0.1667, 0.5315], ["Ga", 0.0, 0.5, 0.4896], ["Ga", 0.1667, 0.8333, 0.4896], ["Ga", 0.0, 0.0, 0.4896], ["Ga", 0.1667, 0.3333, 0.4896], ["Ga", 0.3333, 0.6667, 0.4896], ["Ga", 0.3333, 0.1667, 0.4896], ["Ga", 0.5, 0.5, 0.4896], ["Ga", 0.6667, 0.8333, 0.4896], ["Ga", 0.5, 0.0, 0.4896], ["Ga", 0.6667, 0.3333, 0.4896], ["Ga", 0.8333, 0.6667, 0.4896], ["Ga", 0.8333, 0.1667, 0.4896], ["N", 0.1667, 0.6667, 0.4759], ["N", 0.3333, 1.0, 0.4759], ["N", 0.1667, 0.1667, 0.4759], ["N", 0.3333, 0.5, 0.4759], ["N", 0.5, 0.8333, 0.4759], ["N", 0.5, 0.3333, 0.4759], ["N", 0.6667, 0.6667, 0.4759], ["N", 0.8333, 1.0, 0.4759], ["N", 0.6667, 0.1667, 0.4759], ["N", 0.8333, 0.5, 0.4759], ["N", 0.0, 0.8333, 0.4759], ["N", 1.0, 0.3333, 0.4759], ["Ga", 0.1667, 0.6667, 0.4339], ["Ga", 0.3333, 1.0, 0.4339], ["Ga", 0.1667, 0.1667, 0.4339], ["Ga", 0.3333, 0.5, 0.4339], ["Ga", 0.5, 0.8333, 0.4339], ["Ga", 0.5, 0.3333, 0.4339], ["Ga", 0.6667, 0.6667, 0.4339], ["Ga", 0.8333, 1.0, 0.4339], ["Ga", 0.6667, 0.1667, 0.4339], ["Ga", 0.8333, 0.5, 0.4339], ["Ga", 0.0, 0.8333, 0.4339], ["Ga", 1.0, 0.3333, 0.4339], ["N", 0.0, 0.5, 0.4202], ["N", 0.1667, 0.8333, 0.4202], ["N", 0.0, 0.0, 0.4202], ["N", 0.1667, 0.3333, 0.4202], ["N", 0.3333, 0.6667, 0.4202], ["N", 0.3333, 0.1667, 0.4202], ["N", 0.5, 0.5, 0.4202], ["N", 0.6667, 0.8333, 0.4202], ["N", 0.5, 0.0, 0.4202], ["N", 0.6667, 0.3333, 0.4202], ["N", 0.8333, 0.6667, 0.4202], ["N", 0.8333, 0.1667, 0.4202], ["Ga", 0.0, 0.5, 0.3783], ["Ga", 0.1667, 0.8333, 0.3783], ["Ga", 0.0, 0.0, 0.3783], ["Ga", 0.1667, 0.3333, 0.3783], ["Ga", 0.3333, 0.6667, 0.3783], ["Ga", 0.3333, 0.1667, 0.3783], ["Ga", 0.5, 0.5, 0.3783], ["Ga", 0.6667, 0.8333, 0.3783], ["Ga", 0.5, 0.0, 0.3783], ["Ga", 0.6667, 0.3333, 0.3783], ["Ga", 0.8333, 0.6667, 0.3783], ["Ga", 0.8333, 0.1667, 0.3783], ["N", 0.1667, 0.6667, 0.3646], ["N", 0.3333, 1.0, 0.3646], ["N", 0.1667, 0.1667, 0.3646], ["N", 0.3333, 0.5, 0.3646], ["N", 0.5, 0.8333, 0.3646], ["N", 0.5, 0.3333, 0.3646], ["N", 0.6667, 0.6667, 0.3646], ["N", 0.8333, 1.0, 0.3646], ["N", 0.6667, 0.1667, 0.3646], ["N", 0.8333, 0.5, 0.3646], ["N", 0.0, 0.8333, 0.3646], ["N", 1.0, 0.3333, 0.3646], ["H", 0.3333, 1.0, 0.3428], ["H", 0.1667, 0.1667, 0.3428], ["H", 0.3333, 0.5, 0.3428], ["H", 0.5, 0.8333, 0.3428], ["H", 0.6667, 0.6667, 0.3428], ["H", 0.6667, 0.1667, 0.3428], ["H", 0.8333, 0.5, 0.3428], ["H", 0.0, 0.8333, 0.3428], ["H", 1.0, 0.3333, 0.3428], ["Ga", 0.0011, 0.4999, 0.0025], ["Ga", 0.1704, 0.8342, 0.0023], ["Ga", 0.0023, 0.9987, 0.9988], ["Ga", 0.1613, 0.3274, 0.9994], ["Ga", 0.3349, 0.6649, 0.0008], ["Ga", 0.3358, 0.1674, 0.0007], ["Ga", 0.497, 0.496, 0.9982], ["Ga", 0.6738, 0.8313, 0.9969], ["Ga", 0.5011, 0.0007, 0.9993], ["Ga", 0.6696, 0.334, 0.9996], ["Ga", 0.8328, 0.6612, 0.9991], ["Ga", 0.8333, 0.1628, 0.0023], ["N", 0.1714, 0.6675, 0.0149], ["N", 0.3367, 0.0001, 0.0148], ["N", 0.1643, 0.1639, 0.0141], ["N", 0.3301, 0.4954, 0.0128], ["N", 0.5061, 0.8332, 0.0116], ["N", 0.5032, 0.3356, 0.0141], ["N", 0.666, 0.6635, 0.0124], ["N", 0.8341, 0.9943, 0.0136], ["N", 0.667, 0.1652, 0.014], ["N", 0.8356, 0.5011, 0.0148], ["N", 0.9994, 0.8308, 0.0126], ["N", 1.0, 0.3317, 0.0142], ["Ga", 0.1677, 0.667, 0.0562], ["Ga", 0.3346, 0.0008, 0.0559], ["Ga", 0.1661, 0.1661, 0.0554], ["Ga", 0.3331, 0.4987, 0.0551], ["Ga", 0.502, 0.8342, 0.0546], ["Ga", 0.5008, 0.3342, 0.0553], ["Ga", 0.6663, 0.6661, 0.0546], ["Ga", 0.8331, 0.9982, 0.0553], ["Ga", 0.6662, 0.1669, 0.0555], ["Ga", 0.8329, 0.5003, 0.0559], ["Ga", 0.9992, 0.833, 0.0551], ["Ga", 0.0006, 0.3331, 0.0559], ["N", 0.0, 0.5, 0.0693], ["N", 0.1667, 0.8333, 0.0693], ["N", 0.0, 0.0, 0.0693], ["N", 0.1667, 0.3333, 0.0693], ["N", 0.3333, 0.6667, 0.0693], ["N", 0.3333, 0.1667, 0.0693], ["N", 0.5, 0.5, 0.0693], ["N", 0.6667, 0.8333, 0.0693], ["N", 0.5, 0.0, 0.0693], ["N", 0.6667, 0.3333, 0.0693], ["N", 0.8333, 0.6667, 0.0693], ["N", 0.8333, 0.1667, 0.0693], ["Ga", 0.0, 0.5, 0.1112], ["Ga", 0.1667, 0.8333, 0.1112], ["Ga", 0.0, 0.0, 0.1112], ["Ga", 0.1667, 0.3333, 0.1112], ["Ga", 0.3333, 0.6667, 0.1112], ["Ga", 0.3333, 0.1667, 0.1112], ["Ga", 0.5, 0.5, 0.1112], ["Ga", 0.6667, 0.8333, 0.1112], ["Ga", 0.5, 0.0, 0.1112], ["Ga", 0.6667, 0.3333, 0.1112], ["Ga", 0.8333, 0.6667, 0.1112], ["Ga", 0.8333, 0.1667, 0.1112], ["N", 0.1667, 0.6667, 0.1249], ["N", 0.3333, 1.0, 0.1249], ["N", 0.1667, 0.1667, 0.1249], ["N", 0.3333, 0.5, 0.1249], ["N", 0.5, 0.8333, 0.1249], ["N", 0.5, 0.3333, 0.1249], ["N", 0.6667, 0.6667, 0.1249], ["N", 0.8333, 1.0, 0.1249], ["N", 0.6667, 0.1667, 0.1249], ["N", 0.8333, 0.5, 0.1249], ["N", 0.0, 0.8333, 0.1249], ["N", 1.0, 0.3333, 0.1249], ["Ga", 0.1667, 0.6667, 0.1668], ["Ga", 0.3333, 1.0, 0.1668], ["Ga", 0.1667, 0.1667, 0.1668], ["Ga", 0.3333, 0.5, 0.1668], ["Ga", 0.5, 0.8333, 0.1668], ["Ga", 0.5, 0.3333, 0.1668], ["Ga", 0.6667, 0.6667, 0.1668], ["Ga", 0.8333, 1.0, 0.1668], ["Ga", 0.6667, 0.1667, 0.1668], ["Ga", 0.8333, 0.5, 0.1668], ["Ga", 0.0, 0.8333, 0.1668], ["Ga", 1.0, 0.3333, 0.1668], ["N", 0.0, 0.5, 0.1805], ["N", 0.1667, 0.8333, 0.1805], ["N", 0.0, 0.0, 0.1805], ["N", 0.1667, 0.3333, 0.1805], ["N", 0.3333, 0.6667, 0.1805], ["N", 0.3333, 0.1667, 0.1805], ["N", 0.5, 0.5, 0.1805], ["N", 0.6667, 0.8333, 0.1805], ["N", 0.5, 0.0, 0.1805], ["N", 0.6667, 0.3333, 0.1805], ["N", 0.8333, 0.6667, 0.1805], ["N", 0.8333, 0.1667, 0.1805], ["Ga", 0.0, 0.5, 0.2224], ["Ga", 0.1667, 0.8333, 0.2224], ["Ga", 0.0, 0.0, 0.2224], ["Ga", 0.1667, 0.3333, 0.2224], ["Ga", 0.3333, 0.6667, 0.2224], ["Ga", 0.3333, 0.1667, 0.2224], ["Ga", 0.5, 0.5, 0.2224], ["Ga", 0.6667, 0.8333, 0.2224], ["Ga", 0.5, 0.0, 0.2224], ["Ga", 0.6667, 0.3333, 0.2224], ["Ga", 0.8333, 0.6667, 0.2224], ["Ga", 0.8333, 0.1667, 0.2224], ["N", 0.1667, 0.6667, 0.2362], ["N", 0.3333, 1.0, 0.2362], ["N", 0.1667, 0.1667, 0.2362], ["N", 0.3333, 0.5, 0.2362], ["N", 0.5, 0.8333, 0.2362], ["N", 0.5, 0.3333, 0.2362], ["N", 0.6667, 0.6667, 0.2362], ["N", 0.8333, 1.0, 0.2362], ["N", 0.6667, 0.1667, 0.2362], ["N", 0.8333, 0.5, 0.2362], ["N", 0.0, 0.8333, 0.2362], ["N", 1.0, 0.3333, 0.2362], ["H", 0.3333, 1.0, 0.258], ["H", 0.1667, 0.1667, 0.258], ["H", 0.3333, 0.5, 0.258], ["H", 0.5, 0.8333, 0.258], ["H", 0.6667, 0.6667, 0.258], ["H", 0.6667, 0.1667, 0.258], ["H", 0.8333, 0.5, 0.258], ["H", 0.0, 0.8333, 0.258], ["H", 1.0, 0.3333, 0.258], ["O", 0.6187, 0.7664, 0.6906], ["Ga", 0.3337, 0.0023, 0.7715], ["O", 0.2299, 0.0899, 0.8539], ["O", 0.0952, 0.7663, 0.8584], ["Sc", 0.1758, 0.3599, 0.7201], ["Sc", 0.6911, 0.1818, 0.9418], ["O", 0.891, 0.8721, 0.7656], ["N", 0.3284, 0.1634, 0.9614], ["Ga", 0.8779, 0.7629, 0.7983], ["O", 0.0008, 0.1284, 0.7989], ["O", 0.465, 0.2756, 0.6989], ["Ga", 0.3191, 0.1465, 0.8887], ["O", 0.0018, 0.4293, 0.8232], ["O", 0.501, 0.0213, 0.9594], ["O", 0.9693, 0.6377, 0.7353], ["Ga", 0.3315, 0.013, 0.9469], ["Sc", 0.3916, 0.4249, 0.8726], ["Ga", 0.688, 0.7995, 0.7607], ["N", 0.213, 0.3919, 0.7923], ["O", 0.3588, 0.3698, 0.7436], ["N", 0.476, 0.6547, 0.7568], ["O", 0.4834, 0.9784, 0.7936], ["O", 0.6699, 0.8115, 0.6395], ["N", 0.4865, 0.2825, 0.8675], ["Sc", 0.6042, 0.4528, 0.817], ["Ga", 0.6759, 0.288, 0.7716], ["O", 0.776, 0.349, 0.7372], ["Sc", 0.3077, 0.0126, 0.6586], ["N", 0.4802, 0.4897, 0.9562], ["Ga", 0.3684, 0.8445, 0.821], ["Sc", 0.891, 0.5027, 0.9313], ["Ga", 0.2381, 0.8175, 0.7141], ["O", 0.8083, 0.182, 0.6417], ["O", 0.6824, 0.8058, 0.9555], ["Sc", 0.4299, 0.1441, 0.8324], ["O", 0.821, 0.6513, 0.9582], ["O", 0.6824, 0.6647, 0.796], ["Ga", 0.8103, 0.2699, 0.8264], ["O", 0.1452, 0.2968, 0.9591], ["O", 0.1587, 0.3255, 0.6438], ["O", 0.0906, 0.6563, 0.9137], ["O", 0.6966, 0.663, 0.7355], ["O", 0.6458, 0.2836, 0.8165], ["O", 0.9205, 0.1165, 0.9056], ["O", 0.421, 0.8403, 0.7124], ["O", 0.8675, 0.327, 0.9177], ["O", 0.2134, 0.4146, 0.8634], ["N", 0.934, 0.879, 0.8321], ["O", 0.2445, 0.6831, 0.7993], ["Ga", 0.0044, 0.7014, 0.6601], ["Ga", 0.5395, 0.5126, 0.752], ["N", 0.9252, 0.8062, 0.9022], ["O", 0.8385, 0.6511, 0.6371], ["Ga", 0.065, 0.1438, 0.6651], ["O", 0.2258, 0.8286, 0.753], ["O", 0.3467, 0.6579, 0.6399], ["Ga", 0.5, 0.6684, 0.6596], ["N", 0.7541, 0.495, 0.6908], ["Ga", 0.8571, 0.8204, 0.9385], ["Ga", 0.5941, 0.7206, 0.8238], ["Ga", 0.2924, 0.2794, 0.7803], ["O", 0.0341, 0.2036, 0.7456], ["O", 0.6496, 0.3274, 0.6381], ["Ga", 0.4605, 0.6884, 0.7161], ["Sc", 0.9593, 0.576, 0.8408], ["Ga", 0.0907, 0.6599, 0.7712], ["Ga", 0.1638, 0.4185, 0.8286], ["O", 0.6237, 0.1446, 0.899], ["O", 0.1966, 0.8385, 0.9627], ["O", 0.672, 0.9599, 0.747], ["O", 0.6199, 0.4246, 0.7721], ["Ga", 0.1798, 0.6748, 0.9477], ["Ga", 0.5166, 0.7489, 0.8753], ["Ga", 0.103, 0.8179, 0.8981], ["Ga", 0.0345, 0.0552, 0.7648], ["O", 0.4819, 0.5971, 0.898], ["O", 0.024, 0.5279, 0.9641], ["Ga", 0.6578, 0.3301, 0.8831], ["O", 0.9832, 0.9934, 0.6407], ["O", 0.4075, 0.276, 0.8071], ["Ga", 0.6503, 0.3173, 0.7072], ["Ga", 0.634, 0.4698, 0.9449], ["N", 0.6968, 0.3532, 0.9598], ["Ga", 0.1219, 0.9245, 0.8367], ["O", 0.7857, 0.5852, 0.8461], ["O", 0.1524, 0.8503, 0.6391], ["O", 0.7026, 0.9053, 0.8036], ["N", 0.6645, 0.1559, 0.6932], ["N", 0.2281, 0.0988, 0.7596], ["Sc", 0.4949, 0.6819, 0.9367], ["Ga", 0.3154, 0.3084, 0.9451], ["Ga", 0.6924, 0.4997, 0.6551], ["O", 0.8205, 0.3572, 0.8638], ["Ga", 0.6651, 0.0299, 0.7835], ["O", 0.4468, 0.7437, 0.8386], ["Sc", 0.1633, 0.5285, 0.6663], ["O", 0.9762, 0.9886, 0.9584], ["Ga", 0.2905, 0.5741, 0.7747], ["O", 0.691, 0.7989, 0.8594], ["N", 0.0134, 0.3766, 0.696], ["N", 0.1946, 0.2138, 0.6947], ["O", 0.2759, 0.9911, 0.7005], ["O", 0.2568, 0.9465, 0.8098], ["O", 0.4775, 0.0179, 0.6392], ["Ga", 0.8057, 0.8713, 0.67], ["Ga", 0.9638, 0.4683, 0.7252], ["Ga", 0.8348, 0.7585, 0.8663], ["O", 0.1354, 0.6885, 0.6865], ["O", 0.9145, 0.7919, 0.6853], ["O", 0.9697, 0.6612, 0.7992], ["O", 0.831, 0.1485, 0.9631], ["N", 0.2937, 0.9777, 0.9067], ["N", 0.8044, 0.2216, 0.7862], ["Ga", 0.6399, 0.1638, 0.6532], ["O", 0.4983, 0.5318, 0.8366], ["Ga", 0.5692, 0.0167, 0.723], ["O", 0.5144, 0.1207, 0.7486], ["Ga", 0.007, 0.3008, 0.7765], ["Sc", 0.3643, 0.3498, 0.6709], ["Ga", 0.2935, 0.1565, 0.7202], ["Ga", 0.4558, 0.9762, 0.8908], ["Ga", 0.9775, 0.1515, 0.9423], ["O", 0.4326, 0.9743, 0.8521], ["O", 0.4855, 0.8369, 0.9048], ["O", 0.888, 0.0563, 0.6848], ["Ga", 0.8546, 0.2149, 0.8863], ["Ga", 0.8341, 0.6548, 0.7146], ["O", 0.3255, 0.183, 0.6407], ["N", 0.0987, 0.4968, 0.7553], ["O", 0.7127, 0.4774, 0.9088], ["O", 0.2923, 0.28, 0.9065], ["Ga", 0.8577, 0.2064, 0.6857], ["O", 0.8354, 0.1355, 0.848], ["O", 0.3329, 0.6661, 0.9599], ["N", 0.3462, 0.5323, 0.6906], ["O", 0.0231, 0.548, 0.6403], ["Ga", 0.8758, 0.0149, 0.8265], ["O", 0.5257, 0.51, 0.6424]]}, "definitions": "The barrier for holes is the channel's valence edge less the insulator's, and that for electrons is the insulator's conduction edge less the channel's. By our own rule, the glass's valence edge passes over one filled level for every 20 anions, which in oxides usually puts it 0.2 to 0.7 eV under the highest, and with nitrogen can put it further. Its conduction edge passes over up to as many empty levels that are spread over fewer than ten atoms.", "run_times": ["r²SCAN and HSE06 on the channel's crystal (4 atoms): 11 s on 16 vCPUs (Intel Xeon).", "melt, quench and vibrations of the glass with PET-MAD, 6 runs (123 atoms): 2,432 to 2,554 s each on 4 vCPUs (AMD EPYC).", "r²SCAN relaxation of the glass in the DFT code, 6 runs (123 atoms): 121 to 533 s each on 16 vCPUs (AMD EPYC, Intel Xeon).", "levels of the glass in the DFT code, once with HSE06 and twice with dielectric-dependent PBE0, 6 runs (123 atoms): 465 to 998 s each on 16 vCPUs (AMD EPYC, Intel Xeon).", "melt and quench of the insulator on the channel with PET-MAD, 10 runs (306 atoms): 738 to 1,969 s each on 16 vCPUs (AMD EPYC, Intel Xeon).", "r²SCAN relaxation of the stack in the DFT code, 10 runs (396 atoms): 461 to 1,216 s each on 16 vCPUs (AMD EPYC, Intel Xeon)."]}